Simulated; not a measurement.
{"formula": "CsTiF4", "space_group": "P4/nmm", "property": "infrared spectrum", "method": {"name": "r²SCAN+U (U = 1.4 eV on Ti), from the harmonic vibrations at Γ and the Born charges, with those charges from Berry phases, and with the electronic permittivity in HSE06", "program": "dft", "known_error": "In our tests of r²SCAN on 200 measured infrared and Raman lines of 41 crystals, half of the frequencies were within 1.6% and nine in ten within 7%, soft ones worst, but no intensity was compared with a measurement; none of those tests was on a magnet."}, "notes": ["In our tests HSE06's electronic permittivity was 5% below the measured one in MnO, and 7 to 25% below PBEsol+U's in four oxides.", "By symmetry, the optical modes are 5A1g + 4B1g + 3B2g + 8Eg, seen in Raman spectra alone; 7A2u + 10Eu, seen in infrared spectra alone; and 3A1u + 2A2g + 5B1u + 4B2u, seen in neither.", "Only a few kinds of bond are examined in naming a mode's motion, so it may also stretch others.", "The lines are at their harmonic, transverse frequencies. Stability away from Γ wasn't calculated. Intensities are areas, averaged over directions and for a mole of the formula as it's written. A relative one has the largest as 100, and is null where symmetry forbids the line. Brackets give the direction of the field that is absorbed. Only the main shares of the kinetic energy are given.", "The remaining notes are on the crystal's structure and ground state.", "In our tests on five chlorides and bromides, the gap in r²SCAN with a U was up to 1.5 eV too narrow. We have tested no fluoride, whose gap may be several eV too narrow.", "r²SCAN+U can choose the wrong magnetic order, or give one to a crystal that really has none.", "A U can give moments to a compound with one d electron that really has none, as it does the metal SrVO₃, and VO₂, whose ions really pair."], "caution": "Some of these results are doubtful; see the notes after them.", "values": {"infrared_active_lines": 17, "strongest_line_cm-1": 456, "its_intensity_km_per_mol": 786, "total_intensity_km_per_mol": 1984, "highest_polar_longitudinal_frequency_cm-1": 676, "lines": [{"frequency_cm-1": 24, "symmetry": "B1g", "relative_intensity": null, "raman_active": true, "kinetic_energy": "F 63%, Cs 37%"}, {"frequency_cm-1": 39, "symmetry": "Eg", "relative_intensity": null, "raman_active": true, "kinetic_energy": "Cs 95%"}, {"frequency_cm-1": 41, "symmetry": "A2u (∥ c)", "relative_intensity": 0, "raman_active": false, "kinetic_energy": "Cs 93%"}, {"frequency_cm-1": 42, "symmetry": "B1g", "relative_intensity": null, "raman_active": true, "kinetic_energy": "Cs 58%, F 42%"}, {"frequency_cm-1": 66, "symmetry": "Eu (⊥ c)", "relative_intensity": 3, "raman_active": false, "kinetic_energy": "Cs 60%, F 23%, Ti 18%"}, {"frequency_cm-1": 66, "symmetry": "A1g", "relative_intensity": null, "raman_active": true, "kinetic_energy": "Cs 97%"}, {"frequency_cm-1": 76, "symmetry": "Eu (⊥ c)", "relative_intensity": 2, "raman_active": false, "kinetic_energy": "Cs 86%"}, {"frequency_cm-1": 81, "symmetry": "Eg", "relative_intensity": null, "raman_active": true, "kinetic_energy": "Cs 65%, F 35%"}, {"frequency_cm-1": 86, "symmetry": "A2u (∥ c)", "relative_intensity": 7, "raman_active": false, "kinetic_energy": "Cs 53%, F 36%"}, {"frequency_cm-1": 89, "symmetry": "A1u", "relative_intensity": null, "raman_active": false, "kinetic_energy": "F 71%, Ti 29%"}, {"frequency_cm-1": 91, "symmetry": "B1g", "relative_intensity": null, "raman_active": true, "kinetic_energy": "F 95%"}, {"frequency_cm-1": 93, "symmetry": "B1u", "relative_intensity": null, "raman_active": false, "kinetic_energy": "F 75%, Ti 25%"}, {"frequency_cm-1": 94, "symmetry": "Eu (⊥ c)", "relative_intensity": 2, "raman_active": false, "kinetic_energy": "F 72%, Ti 27%"}, {"frequency_cm-1": 95, "symmetry": "Eg", "relative_intensity": null, "raman_active": true, "kinetic_energy": "F 63%, Cs 37%"}, {"frequency_cm-1": 102, "symmetry": "A1g", "relative_intensity": null, "raman_active": true, "kinetic_energy": "F 97%"}, {"frequency_cm-1": 143, "symmetry": "Eg", "relative_intensity": null, "raman_active": true, "kinetic_energy": "F 99%"}, {"frequency_cm-1": 146, "symmetry": "B2u", "relative_intensity": null, "raman_active": false, "kinetic_energy": "F 90%"}, {"frequency_cm-1": 148, "symmetry": "A2g", "relative_intensity": null, "raman_active": false, "kinetic_energy": "F 100%"}, {"frequency_cm-1": 148, "symmetry": "B1u", "relative_intensity": null, "raman_active": false, "kinetic_energy": "Ti 53%, F 47%"}, {"frequency_cm-1": 151, "symmetry": "Eu (⊥ c)", "relative_intensity": 14, "raman_active": false, "kinetic_energy": "F 92%"}, {"frequency_cm-1": 158, "symmetry": "Eg", "relative_intensity": null, "raman_active": true, "kinetic_energy": "F 99%"}, {"frequency_cm-1": 159, "symmetry": "B2g", "relative_intensity": null, "raman_active": true, "kinetic_energy": "F 100%"}, {"frequency_cm-1": 168, "symmetry": "Eu (⊥ c)", "relative_intensity": 0, "raman_active": false, "kinetic_energy": "F 93%"}, {"frequency_cm-1": 168, "symmetry": "A2u (∥ c)", "relative_intensity": 0, "raman_active": false, "kinetic_energy": "F 96%"}, {"frequency_cm-1": 185, "symmetry": "B2u", "relative_intensity": null, "raman_active": false, "kinetic_energy": "F 96%"}, {"frequency_cm-1": 185, "symmetry": "A2u (∥ c)", "relative_intensity": 0, "raman_active": false, "kinetic_energy": "F 85%"}, {"frequency_cm-1": 196, "symmetry": "A1u", "relative_intensity": null, "raman_active": false, "kinetic_energy": "Ti 50%, F 50%"}, {"frequency_cm-1": 205, "symmetry": "B2u", "relative_intensity": null, "raman_active": false, "kinetic_energy": "F 97%"}, {"frequency_cm-1": 211, "symmetry": "B1u", "relative_intensity": null, "raman_active": false, "kinetic_energy": "Ti 55%, F 45%"}, {"frequency_cm-1": 212, "symmetry": "A1g", "relative_intensity": null, "raman_active": true, "kinetic_energy": "F 100%"}, {"frequency_cm-1": 223, "symmetry": "Eu (⊥ c)", "relative_intensity": 7, "raman_active": false, "kinetic_energy": "F 76%, Ti 24%"}, {"frequency_cm-1": 240, "symmetry": "B1g", "relative_intensity": null, "raman_active": true, "kinetic_energy": "F 100%"}, {"frequency_cm-1": 241, "symmetry": "Eg", "relative_intensity": null, "raman_active": true, "kinetic_energy": "F 100%"}, {"frequency_cm-1": 245, "symmetry": "Eu (⊥ c)", "relative_intensity": 26, "raman_active": false, "kinetic_energy": "F 66%, Ti 34%"}, {"frequency_cm-1": 245, "symmetry": "A1g", "relative_intensity": null, "raman_active": true, "kinetic_energy": "F 100%"}, {"frequency_cm-1": 265, "symmetry": "A2u (∥ c)", "relative_intensity": 1, "raman_active": false, "kinetic_energy": "F 79%, Ti 20%"}, {"frequency_cm-1": 376, "symmetry": "Eu (⊥ c)", "relative_intensity": 0, "raman_active": false, "kinetic_energy": "Ti 91%", "motion": "stretches Ti–F"}, {"frequency_cm-1": 408, "symmetry": "A2u (∥ c)", "relative_intensity": 6, "raman_active": false, "kinetic_energy": "Ti 82%, F 18%", "motion": "stretches Ti–F"}, {"frequency_cm-1": 408, "symmetry": "B2u", "relative_intensity": null, "raman_active": false, "kinetic_energy": "Ti 83%, F 17%", "motion": "stretches Ti–F"}, {"frequency_cm-1": 456, "symmetry": "A1u", "relative_intensity": null, "raman_active": false, "kinetic_energy": "F 79%, Ti 21%", "motion": "stretches Ti–F"}, {"frequency_cm-1": 456, "symmetry": "B1u", "relative_intensity": null, "raman_active": false, "kinetic_energy": "F 80%, Ti 20%", "motion": "stretches Ti–F"}, {"frequency_cm-1": 456, "symmetry": "Eu (⊥ c)", "relative_intensity": 100, "raman_active": false, "kinetic_energy": "F 80%, Ti 20%", "motion": "stretches Ti–F"}, {"frequency_cm-1": 457, "symmetry": "A2g", "relative_intensity": null, "raman_active": false, "kinetic_energy": "F 100%", "motion": "stretches Ti–F"}, {"frequency_cm-1": 463, "symmetry": "B2g", "relative_intensity": null, "raman_active": true, "kinetic_energy": "F 100%", "motion": "stretches Ti–F"}, {"frequency_cm-1": 464, "symmetry": "Eg", "relative_intensity": null, "raman_active": true, "kinetic_energy": "F 100%", "motion": "stretches Ti–F"}, {"frequency_cm-1": 535, "symmetry": "B1u", "relative_intensity": null, "raman_active": false, "kinetic_energy": "F 54%, Ti 46%", "motion": "stretches Ti–F"}, {"frequency_cm-1": 536, "symmetry": "A1g", "relative_intensity": null, "raman_active": true, "kinetic_energy": "F 100%", "motion": "stretches Ti–F"}, {"frequency_cm-1": 545, "symmetry": "Eu (⊥ c)", "relative_intensity": 3, "raman_active": false, "kinetic_energy": "F 52%, Ti 48%", "motion": "stretches Ti–F"}, {"frequency_cm-1": 559, "symmetry": "A2u (∥ c)", "relative_intensity": 82, "raman_active": false, "kinetic_energy": "F 51%, Ti 49%", "motion": "stretches Ti–F"}, {"frequency_cm-1": 567, "symmetry": "Eg", "relative_intensity": null, "raman_active": true, "kinetic_energy": "F 100%", "motion": "stretches Ti–F"}, {"frequency_cm-1": 585, "symmetry": "B2g", "relative_intensity": null, "raman_active": true, "kinetic_energy": "F 100%", "motion": "stretches Ti–F"}]}, "structure": {"origin_choice": 2, "cell": {"a": 7.994, "c": 6.478}, "sites": [["Cs", "2a", 0.75, 0.25, 0], ["Cs", "2c", 0.25, 0.25, 0.0618], ["Ti", "4e", 0, 0, 0.5], ["F", "8i", 0.25, 0.5047, 0.4389], ["F", "8j", 0.0369, 0.0369, 0.7848]], "relaxed_in": "r²SCAN+U (U = 1.4 eV on Ti)", "starting_structure": "a measured one from the Crystallography Open Database"}, "ground_state": {"method": "r²SCAN+U", "program": "dft", "energy_above_hull_meV_per_atom": 0, "magnetic_order": "antiferromagnetic"}, "notes_on_the_results": {"notes": ["The second strongest line, at 559 cm⁻¹, is 82% as strong as the strongest, so a small error could make them change places.", "The Born charges, as means over directions and each element's atoms, are 1.37 for Cs, 3.55 for Ti and −1.23 for F. A line's dipole needn't follow from the mean Born charges, since their principal values run from −2.23 to −0.63 for F.", "The lowest vibration at Γ, at 24 cm⁻¹, is too near zero to tell whether the crystal would distort."]}, "run_times": {"this_property": ["r²SCAN+U finite-difference Γ-point phonons with their ground state (24 atoms, 48 k-points, spin-polarised): 6.4 min on 16 vCPUs (AMD EPYC).", "r²SCAN+U single point with Berry-phase polarisation, 16 runs (24 atoms, 80 k-points, spin-polarised): 17 to 87 s each on 16 vCPUs, summing to 10 min.", "HSE06 single point (24 atoms, 3×3×3 k-mesh, spin-polarised): 11 min on 16 vCPUs (Intel Xeon).", "HSE06 DFPT permittivity and Born charges with their ground state (24 atoms, 3×3×3 k-mesh, further k-points of its own for the field's response, spin-polarised): 4.2 min on 32 vCPUs (AMD EPYC).", "Together these used 9.7 vCPU-hours."]}}